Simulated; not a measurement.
{"formula": "C8H10MnN4O6", "space_group": "P2_1/c", "property": "band gap", "method": {"name": "HSE06, without phonons or spin–orbit coupling", "program": "dft", "known_error": "In our tests on eight chalcogenides of divalent manganese, HSE06 missed the measured gap by 0.3 eV on average, and was about 1 eV too narrow in the one oxide."}, "notes": ["Excitations within a partly filled d shell can absorb light far below this gap.", "Coordinates of k are in the reciprocal axes of the conventional cell.", "The remaining notes are on the crystal's structure and ground state.", "r²SCAN+rVV10 can choose the wrong magnetic order, or give one to a crystal that really has none."], "caution": "The crystal's structure or ground state is in some doubt; see the notes after the results.", "structure": {"cell": {"a": 5.046, "b": 11.635, "c": 9.096, "beta": 98.35}, "sites": [["Mn", "2a", 0, 0, 0], ["C", "4e", 0.0169, 0.2482, 0.9105], ["C", "4e", 0.0582, 0.6357, 0.0871], ["C", "4e", 0.2166, 0.1904, 0.8311], ["C", "4e", 0.2404, 0.6319, 0.988], ["O", "4e", 0.2424, 0.0822, 0.8513], ["O", "4e", 0.3096, 0.0255, 0.1899], ["O", "4e", 0.3488, 0.2508, 0.2527], ["N", "4e", 0.1134, 0.6857, 0.4985], ["N", "4e", 0.2669, 0.7395, 0.9384], ["H", "4e", -0.0084, 0.5652, 0.1492], ["H", "4e", 0.3381, 0.1062, 0.221], ["H", "4e", 0.3484, 0.5624, 0.9456], ["H", "4e", 0.3882, 0.7386, 0.362], ["H", "4e", 0.4834, 0.5124, 0.6844]], "relaxed_in": "r²SCAN+rVV10", "starting_structure": "a measured one from the Crystallography Open Database"}, "values": {"band_gap_eV": 3.99, "gap_type": "indirect", "valence_top_at": "Γ", "conduction_bottom_at": "zone-boundary point k = (0.5, 0.5, 0)", "least_direct_gap_eV": 4.15, "least_direct_gap_at": "zone-boundary point k = (0.5, 0.5, 0)"}, "ground_state": {"method": "r²SCAN+rVV10", "program": "dft", "energy_above_hull_meV_per_atom": 177, "band_gap_eV": 2.2, "magnetic_order": "antiferromagnetic", "kind_of_order_is_decided_in_this_method": false}, "notes_on_the_results": {"notes": ["The remaining notes are on the crystal's structure and ground state.", "Its volume ends 7% smaller than in the measured structure from which it began. The calculation leaves out thermal and zero-point expansion.", "The magnetic order is undecided, since the lowest states are too close to rank with confidence.", "The gap depends on the order: in r²SCAN+rVV10 and on the same k-points, another state, with a net moment of 5.0 μB per formula unit, has a gap that is 0.07 eV narrower."]}, "run_times": {"this_property": ["HSE06 single point with band energies (58 atoms, 20 k-points, bands at 6 k-points, spin-polarised): 82 s on 32 vCPUs (Intel Xeon)."]}}